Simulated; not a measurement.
{"title": "A matched pair for the selective deposition of Ru: Ru(C₆H₆)(chd), with no inhibitor, on Ru(0001) and on Ta₂O₅", "precursor": "Ru(C₆H₆)(chd) [(benzene)(1,3-cyclohexadiene)ruthenium]", "co-reactant": "H₂ [hydrogen]", "series": ["Selective deposition: each precursor, with no inhibitor, on two surfaces. The first is bare Ru(0001), and the second is amorphous Ta₂O₅ with 4.7 OH per nm²", "Selective deposition: Ru(C₆H₆)(chd) [(benzene)(1,3-cyclohexadiene)ruthenium], with no inhibitor, on two surfaces. The first is bare Ru(0001), and the second is each member in turn"], "method": "Plane-wave PAW DFT, on periodic slabs. Learned potentials quenched any glass and proposed the poses and paths, and r²SCAN+rVV10 refined the lowest, so it gives the structures, bond lengths and charges. The other functionals' energies are single points on those structures, with hybrids only where the slab has a gap. A lower pose or path may exist, and only a few sorts of first reaction were searched.", "known_errors": "Such calculations failed our test of whether they predict a measured selectivity. A kinetic rule, which we fixed beforehand, turned their energies into a call of growth on one surface, on the other, or with no selectivity. It was right for 22 of 50 published cases (44%), where always saying “no selectivity” is right for 25. Of the 25 selective cases it got 6 and had 3 backwards, and it called 9 of the other 25 selective. Where all the functionals agreed it was right for 19 of 38. On 24 further cases it got 11, as does that same guess. This tests the slabs, the energies and that rule together, and says nothing of any one energy's accuracy. The simpler comparisons of rates that are given here weren't tested themselves, and neither they nor the methods' agreement should be read as a forecast of whether or where a film grows. Each surface is one small, ideal patch, which is taken to stay as it is. A rate is that of the most reactive site that was found, however scarce, so a face with few such sites can seem as reactive as one with many. Steps, grain boundaries, dirt, later reactions, the precursor's decomposition in the gas and the growth of nuclei are left out, so a ratio of first steps' rates isn't a film's selectivity. This method's transition states missed our check against measurements: r²SCAN+rVV10 put 18 of 19, mostly of small molecules on silicon and metals, lower against the gas than experiments do, and was off by 0.38 eV on average (76% of their mean size, or 3.7 decades in a rate at 250 °C), and rev-vdW-DF2 by 0.30 eV (59%). A second check judged r²SCAN+rVV10's mean errors by pass marks that we fixed beforehand. Its measurements are mostly of small molecules, and its desorptions mostly of weakly bound ones, near 200 K. The 55 free-energy barriers to desorption from metals were 22% off, mostly too high, which passes, but is no better than guessing one value for all (rev-vdW-DF2 was 30% off, mostly too low, and misses). Without Au and Ag r²SCAN+rVV10's error is 32%, which would miss. The 31 on bare oxides and graphite were 18% off, which passes (rev-vdW-DF2 was 29% off, and misses). The 20 prefactors of desorption were 1.5 decades off, mostly too high, which only just passes, but is no better than guessing one value for all. The 16 free-energy barriers to a first reaction on metals were 26% off, mostly too low, which misses (rev-vdW-DF2 was 26% off, mostly too low, and misses). The 14 free-energy barriers to a layer's decomposition on metals were 51% off, mostly too high, which misses, and is no better than guessing one value for all (rev-vdW-DF2 was 50% off, and misses). The worst was four times too high, in a perfect layer that left its fragments no free site, and 3 more layers gave no value. The 10 chances that a precursor reacts at a collision were 4.2 decades off, too high in 8, which misses, and is no better than guessing one value for all (rev-vdW-DF2 was 4.0 decades off, too high in 8, and misses). About half of those references are our estimates from the dose that saturates a face, whereas the calculation is for its best site. The 12 chances that H₂ or CH₄ reacts at a collision with a metal were 1.6 decades off, too high in 12, which passes (rev-vdW-DF2 was 1.0 decades off, too high in 10, and passes). The 43 full layers' densities were 27% off, which misses. On metals the outcome was right for 42 of 43 molecules that react on heating, and 18 of 27 that leave whole, which misses. Another 5 of its slowest cases hadn't ended. No rate was checked for a precursor of Mo, Ru or Hf, on a native oxide, or for any precursor on a layer. The Ta₂O₅ slab isn't in its lowest form. The values here count from the slab as it was prepared, unless they say otherwise.", "definitions": "Energies are electronic ones, in eV, with no zero-point term. A binding energy, a top and a reaction energy count from the surface and the molecule apart, and are negative where they lie lower. A reaction's top is its highest saddle, or what stands in for one, and its products may lie higher still. Its barrier is that top above the whole molecule's bound state, as it's given. No barrier was searched between that state and the gas or a path's start, so the desorption barrier is taken as the binding's size. A reaction's values are those of the site where its path was followed, and its product may lie lower at another. A table of the fastest reaction's rates takes each method's own fastest at each temperature. A star marks what is bound to the surface, and ·H a molecule or ligand that has taken up a hydrogen.", "rates": {"about": "Rates are by transition-state theory, from each named method's energies on r²SCAN+rVV10's structures, with a value for each temperature. The spread is the range of the methods' logarithms. rev-vdW-DF2 and optB88-vdW are close kin, so their agreement shows little. Gases are ideal, with their translation, rigid rotation, symmetry number and spin. Calculated vibrations are r²SCAN+rVV10's harmonic ones, of the whole molecule and of the surface's light atoms that it engages. A small imaginary one counts as real, and any under 50 cm⁻¹ is raised to that. Estimated vibrations come from a rule of ours, which turns a gas's rigid motions into soft vibrations and is fitted to calculated ones, so their prefactors are only typical ones. On 919 calculated states, most of them outside that fit, it misses the free energy's thermal part by 12% on average (about 13-fold in a rate at 280 °C), and by far more with bulky ligands, so it's shifted to match a like calculated state where there is one. Every site is taken to cover 0.2 nm², to match the calculated one, to ignore its neighbours and to trap each molecule that strikes it while it's empty. Desorption follows from that by detailed balance. “At once” marks a constant over kT/h, about 10¹³ s⁻¹, where this theory fails and no spread is given. A reaction's rate is how fast an unreacted site is converted for good, if that were its only reaction. A product can fall back until its by-product leaves, or until a further step uses it up, which is assumed to take a second. Only the time that a site spends unreacted is counted, so a rate can exceed that step's. An H atom that splits off an arriving molecule on a metal is assumed not to return. The rate includes the wait for a molecule, so it can't exceed the collisions, and methods that all reach that limit may still differ on the barrier. Tunnelling, other conformers and a weakly bound molecule's free gliding are left out, so the spread isn't the whole error. These are single steps on an ideal face, and not rates of growth.", "celsius": [150, 250, 350], "pressures_Pa": {"precursor": 10, "co-reactant": 100}}, "surfaces": {"Ru(0001)": {"is": "bare Ru(0001)", "work_function_eV": {"r²SCAN+rVV10": 5.15}}, "Ta₂O₅": {"is": "amorphous Ta₂O₅ with 4.7 OH per nm²", "note": "This is one patch of 1.3 nm² of one glass, whose sites differ from each other and from other patches'.", "slab's_band_edges_from_the_vacuum_eV": {"r²SCAN+rVV10": {"highest_filled": -6.63, "lowest_empty": -2.87}, "HSE06-D3(BJ)": {"highest_filled": -7.41, "lowest_empty": -2.54}}}}, "precursor_on_the_clean_surfaces": {"Ru(0001)": {"cell": "1.01 nm², 64 atoms before the gas, 3×3 k-points and 510 eV", "doubts": ["Some of these results are doubtful; see the notes after them."], "whole_molecule": {"shortest_distances_Å": {"its Ru to the face's Ru": 2.24, "its C to the face's Ru": 2.18}, "its_most_stretched_bond": "Ru–C, by 113%", "bader_charge_of_the_bound_molecule_e": -0.78, "binding_energy_eV": {"r²SCAN+rVV10": -4.02, "rev-vdW-DF2": -3.43, "optB88-vdW": -3.23, "spread": "0.79 eV (20%)"}, "vibrations": "calculated", "desorption": {"log10_prefactor_per_second_at_250_C": 19.8, "log10_rate_constant_per_second": {"r²SCAN+rVV10": [-29.0, -19.7, -13.3], "rev-vdW-DF2": [-21.9, -13.9, -8.5], "optB88-vdW": [-19.6, -12.0, -6.9], "spread": [9.4, 7.7, 6.4]}}}, "fastest_reaction_by_r²SCAN+rVV10_at_250_C": {"equation": "Ru(C₆H₆)(chd) → C₁₂H₁₃Ru* + H*, by C–H scission", "doubts": ["Its top is the highest structure on the lowest way through all that DFT's search calculated, and may be no true saddle.", "Some of these results are doubtful; see the notes after them."], "sort": "scission of one of its C–H bonds", "lengths_at_its_top_Å": {"C–H, parting": 1.62}, "bader_charge_of_the_gas's_atoms_at_its_end_e": -1.18, "barrier_eV": {"r²SCAN+rVV10": 0.5, "rev-vdW-DF2": 0.48, "optB88-vdW": 0.54, "spread": "0.06 eV (12%)"}, "reaction_energy_eV": {"r²SCAN+rVV10": -4.11, "rev-vdW-DF2": -3.49, "optB88-vdW": -3.22, "spread": "0.89 eV (22%)"}, "vibrations": "calculated", "log10_prefactor_per_second_at_250_C": 13.5, "notes_on_the_results": {"doubts": ["An approximate top stands in for its transition state, so its rate is rough. By r²SCAN+rVV10 at 250 °C its H could return within a second, so its rate holds only if that H is carried off.", "On its path the molecule comes near its periodic image, so the values include that contact."]}}, "log10_rate_of_the_fastest_reaction_per_site_per_second": {"r²SCAN+rVV10": [4.2, 4.2, 4.1], "rev-vdW-DF2": [4.2, 4.2, 4.1], "optB88-vdW": [4.2, 4.2, 4.1], "spread": [0.0, 0.0, 0.0]}, "other_reactions": [{"equation": "Ru(C₆H₆)(chd) → Ru(chd)* + C₆H₆*", "doubts": ["Some of these results are doubtful; see the notes after them."], "r²SCAN+rVV10": {"reaction_energy_eV": -4.12}, "notes_on_the_results": {"doubts": ["At 250 °C its product mostly falls back.", "One of its bonds parts where no saddle was located, so its saddle is that of another stage.", "On its path the molecule comes near its periodic image, so the values include that contact."]}}], "notes_on_the_results": {"doubts": ["The bound molecule comes within 2.1 Å of its periodic image, so its energy includes that contact.", "The bound molecule has a bond far longer than in the gas (Ru–C, by 113%), so it's only loosely called whole. Its binding, and the barriers that count from it, are those of a molecule that has already opened or partly come apart."]}}}, "co_reactant_on_the_clean_surface": {"Ru(0001)": {"cell": "1.01 nm², 64 atoms before the gas, 3×3 k-points and 510 eV", "doubts": ["Some of these results are doubtful; see the notes after them."], "whole_molecule": {"shortest_distances_Å": {"its H to the face's Ru": 1.7}, "its_most_stretched_bond": "H–H, by 28%", "bader_charge_of_the_bound_molecule_e": -0.07, "binding_energy_eV": {"r²SCAN+rVV10": -0.68, "rev-vdW-DF2": -0.51, "optB88-vdW": -0.43, "spread": "0.25 eV (37%)"}, "vibrations": "calculated", "desorption": {"log10_prefactor_per_second_at_250_C": 14.7, "log10_rate_constant_per_second": {"r²SCAN+rVV10": [7.1, 8.5, 9.5], "rev-vdW-DF2": [9.1, 10.2, 10.9], "optB88-vdW": [10.1, 11.0, 11.6], "spread": [3.0, 2.5, 2.1]}}}, "fastest_reaction_by_r²SCAN+rVV10_at_250_C": {"equation": "H₂ → H* + H*", "doubts": ["Some of these results are doubtful; see the notes after them."], "sort": "scission of its H–H bond", "lengths_at_its_top_Å": {"H–H, parting": 1.17}, "bader_charge_of_the_gas's_atoms_at_its_end_e": -0.56, "barrier_eV": {"r²SCAN+rVV10": 0.02, "rev-vdW-DF2": 0.03, "optB88-vdW": 0.04, "spread": "0.02 eV"}, "top_eV": {"r²SCAN+rVV10": -0.66, "rev-vdW-DF2": -0.48, "optB88-vdW": -0.38, "spread": "0.28 eV (42%)"}, "reaction_energy_eV": {"r²SCAN+rVV10": -1.38, "rev-vdW-DF2": -1.17, "optB88-vdW": -1.04, "spread": "0.34 eV (25%)"}, "vibrations": "calculated", "notes_on_the_results": {"doubts": ["By r²SCAN+rVV10 at 250 °C its H could return within a second, so its rate holds only if that H is carried off."]}}, "log10_rate_of_the_fastest_reaction_per_site_per_second": {"r²SCAN+rVV10": [6.3, 6.2, 6.2], "rev-vdW-DF2": [6.3, 6.2, 6.2], "optB88-vdW": [6.3, 6.2, 6.2], "spread": [0.0, 0.0, 0.0]}, "notes_on_the_results": {"doubts": ["The bound molecule has a bond far longer than in the gas (H–H, by 28%), so it's only loosely called whole."]}}}, "comparison": {"about": "These are calculated steps on ideal slabs, and no forecast of whether or where a film grows, even where the methods agree. A rule that we built on such steps called 22 of 50 published cases of selective deposition rightly (44%), where always saying “no selectivity” gets 25. What follows comes from the same states as the rates above. The precursor's uptake is how often an empty site gains it for at least a second. Where the bound molecule stays that long, every collision is assumed to count, less any that a calculated saddle before that state turns back. Otherwise it's the collisions times the chance of its likeliest reaction that leaves its central atom there. It has a range where a product can fall back or carry that atom off, or where the whole molecule, if it ignored its neighbours, would fill most sites but leaves within a second, as the further step that uses that state up takes a second or no time. Where r²SCAN+rVV10 has a by-product leave within that second, its calculated exit is the further step, and gives no range.", "log10_of_the_precursor's_uptake_on_Ru(0001)_over_that_on_Ta₂O₅": {"r²SCAN+rVV10": ["0.0 to 10.8", "0.2 to 12.4", "0.7 to 13.4"], "rev-vdW-DF2": ["1.3 to 14.2", "2.1 to 15.1", "2.6 to 15.7"], "optB88-vdW": ["0.0 to 9.0", "0.0 to 10.9", "0.1 to 12.2"], "spread": [5.2, 4.2, 3.5]}, "at_250_C": "By r²SCAN+rVV10, on Ru(0001) the precursor binds by 4.0 eV and stays, and is assumed to be taken up at every collision, which is an upper limit, as any barrier on its way in is left out. On Ru(0001) its bound state already has a bond far longer than in the gas, and so is partly reacted. On Ta₂O₅ the precursor is taken up by reacting (O–H* + Ru(C₆H₆)(chd) → O–Ru(C₆H₆)(chd·H)*), at about 10^-8 s⁻¹, or at about 10^4 s⁻¹ if that product, which can fall back, is used up at once. On Ta₂O₅ that reaction may have an easier way than the one that is given, so the rate may be too low. Its calculated uptake is left undecided between the two by r²SCAN+rVV10 and optB88-vdW, but at least tenfold faster on Ru(0001) by rev-vdW-DF2."}}